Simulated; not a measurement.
{"formula": "SrS", "space_group": "Fm-3m", "property": "the optical frequencies, with the atoms that move in each", "method": {"name": "lattice dynamics at Γ, starting from the crystal as relaxed in r²SCAN+D4", "program": "our DFT code", "run_in": "r²SCAN+D4", "as_run": ["Our DFT code calculated the vibrations at Γ from displacements in r²SCAN+D4, for the relaxed crystal."], "in_general": "The harmonic frequencies at the zone centre of the primitive cell are calculated in the ground state's own method and magnetic order, for a metal or an insulator. They leave out the longitudinal shift, anharmonicity and the rest of the zone, so they can't show that a crystal is stable. Against 15 or more crystals' measurements, r²SCAN's and HSE06's highest frequency was typically 2 or 3% off, more if soft. Our DFT code gives the force constants, or VASP the forces on displaced atoms, from which our own scripts take them. The scripts impose the crystal's symmetry and the acoustic sum rule, and find the modes."}, "notes": ["Our DFT code calculated the vibrations at Γ from displacements in r²SCAN+D4, for the relaxed crystal."], "structure": {"cell": {"a": 6.026}, "sites": [["Sr", "4a", 0, 0, 0], ["S", "4b", 0.5, 0.5, 0.5]], "relaxed_in": "r²SCAN+D4", "starting_structure": "a measured one from the Crystallography Open Database"}, "values": {"lowest_optical_vibration_at_Γ_in_cm⁻¹": 188, "highest_vibration_at_Γ_without_the_longitudinal_shift_in_cm⁻¹": 188}, "notes_on_the_results": {"notes": ["Optical vibrations at Γ in cm⁻¹: 188 (×3). Its kinetic energy is 73% S and 27% Sr. In a polar crystal these are the transverse frequencies.", "Each element's frequency in cm⁻¹, if one of its atoms moved in every primitive cell, all in step, with the other atoms held, as a root mean square over sites and directions: Sr 97 and S 161. The root mean square of all the frequencies at Γ, with the three acoustic ones as zero, is 133 cm⁻¹."]}, "run_times": {"this_calculation": ["Our DFT code, r²SCAN+D4 finite-difference Γ-point phonons with their ground state (2 atoms, 6×6×6 k-mesh): 4 s on 4 vCPUs (Intel Xeon)."]}}